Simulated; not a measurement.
{"formula": "SrSi", "space_group": "Cmcm", "property": "vacancy", "of": {"defect": "Si vacancy", "charge": 0}, "method": {"name": "r²SCAN supercell, relaxed in a fixed cell", "program": "our DFT code", "known_error": "In 25 pure metals the vacancy's energy was 0.3 eV from the measured one on average and up to 1.1 eV off; no alloy or metallic compound was checked, and of magnetic compounds only two oxides, whose O vacancies were 0.3 and 0.9 eV too high."}, "notes": ["It is in a supercell of 48 atoms that repeats every 11.3 Å.", "Its cell was run without spin, so no moment was looked for.", "In the compound the chemical potential of Si is at most its element's, and wherever it is lower, the vacancy costs less by as much."], "values": {"formation_energy_with_its_atom_put_in_its_element_eV": 1.83, "the_same_with_no_atom_moved_eV": 2.04, "element_as": "Si (space group Fd-3m)", "change_of_net_moment_muB": null}, "structure": {"cell": {"a": 4.825, "b": 11.321, "c": 4.054}, "sites": [["Sr", "4c", 0, 0.1385, 0.25], ["Si", "4c", 0, 0.4363, 0.25]], "relaxed_in": "r²SCAN", "starting_structure": "a measured one from the Crystallography Open Database"}, "ground_state": {"method": "r²SCAN", "program": "our DFT code", "energy_above_hull_meV_per_atom": 0, "magnetic_order": "none"}, "repeats": [{"of": "a vacancy", "report": ["Where the record gives no value, any figure that this repeat has for it isn't a value either.", "Vacancy of Si, by VASP in r²SCAN, with the atoms where our DFT code left them: 1.82 eV, against Si (space group Fd-3m). VASP was run without spin, since the first relaxation ended with no moment, so it doesn't check the moment.", "It ran on the relaxation's k-points, where it gave 1.85 eV, and takes the first calculation's correction for finer ones. Its own bands weren't checked for crowding by electrons or holes.", "The repeat keeps the first calculation's atoms and supercell, so it doesn't show whether a lower form was missed, or test the supercell's size."]}], "notes_on_the_results": {"notes": ["Relaxing moves the nearest atoms: 2 Si by 0.07 Å outwards.", "A learned potential (PET-OMat) gave DFT its first guess, and found no other low minimum by pushing the atoms around this vacancy."]}, "run_times": {"this_property": ["The learned potential PET-OMat, relaxations of a supercell with a vacancy (47 atoms, 1 defect position): 25 s on 16 vCPUs (AMD EPYC).", "Our DFT code, r²SCAN relaxation in a fixed cell, 2 runs (16 k-points): 22 s (48 atoms, 4 steps) and 28 s (47 atoms, 5 steps) on 16 vCPUs (AMD EPYC).", "Our DFT code, r²SCAN single point, 2 runs (4 atoms): 5 s (192 k-points) and 12 s (1,500 k-points) on 4 vCPUs (AMD EPYC).", "Our DFT code, r²SCAN single point, 2 runs (47 atoms): 19 s (16 k-points) and 76 s (5×5×5 k-mesh) on 16 vCPUs (AMD EPYC).", "Together these used 46 vCPU-minutes.", "Its runs, timed or not, include those on the perfect crystal, but not any shared ones behind its element's energy."]}}